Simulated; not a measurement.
{"formula": "SmIr2Ge2", "space_group": "P4/nmm", "property": "vacancy", "of": {"defect": "Ir vacancy", "site": ["Ir", "2c", 0.25, 0.25, 0.6277], "charge": 0}, "method": {"name": "r²SCAN supercell, relaxed in a fixed cell", "program": "our DFT code", "known_error": "In 25 pure metals the vacancy's energy was 0.3 eV from the measured one on average and up to 1.1 eV off; no alloy or metallic compound was checked, and of magnetic compounds only two oxides, whose O vacancies were 0.3 and 0.9 eV too high."}, "notes": ["It is in a supercell of 50 atoms that repeats every 9.5 Å.", "The 4f electrons of Sm are held in the core, so their moments are left out, and their number can't change beside a vacancy.", "In the compound the chemical potential of Ir is at most its element's, and wherever it is lower, the vacancy costs less by as much.", "An element's sites are numbered in the order in which the structure lists them.", "The values leave out spin–orbit coupling.", "The remaining notes are on the crystal's structure and ground state.", "Sm is calculated as trivalent, with its 4f electrons held in the core, so their moment and levels are left out. Its PAW file is pslibrary's, regenerated with an added f projector that was set by agreement with VASP.", "The ground state's values with spin–orbit coupling are our DFT code's without it, plus the changes that VASP finds in r²SCAN, since our DFT code can't add it with our PAW files that hold 4f electrons in the core."], "values": {"formation_energy_with_its_atom_put_in_its_element_eV": 1.47, "the_same_with_no_atom_moved_eV": 1.7, "element_as": "fcc Ir (space group Fm-3m)", "change_of_net_moment_without_4f_moments_muB": 0.0}, "structure": {"origin_choice": 2, "cell": {"a": 4.233, "c": 10.055}, "sites": [["Sm", "2c", 0.25, 0.25, 0.2545], ["Ir", "2a", 0.75, 0.25, 0], ["Ir", "2c", 0.25, 0.25, 0.6277], ["Ge", "2b", 0.75, 0.25, 0.5], ["Ge", "2c", 0.25, 0.25, 0.8686]], "relaxed_in": "r²SCAN", "starting_structure": "a calculated one from the Materials Project"}, "ground_state": {"method": "r²SCAN", "program": "our DFT code", "energy_above_hull_meV_per_atom": 0, "magnetic_order_without_4f_moments": "none"}, "notes_on_the_results": {"notes": ["Of the sites that DFT relaxed, the cheapest is Ir2.", "Relaxing moves the nearest atoms: 5 Ge by 0.01 to 0.17 Å inwards.", "A learned potential (PET-OMat) gave DFT its first guesses, and found no other low minimum by pushing the atoms around this vacancy. Also relaxed: Ir1, 0.02 eV higher (its largest move is Ge's 0.18 Å)."]}, "run_times": {"this_property": ["The learned potential PET-OMat, relaxations of a supercell with a vacancy (49 atoms, 2 defect positions): 37 s on 16 vCPUs (AMD EPYC).", "Our DFT code, r²SCAN relaxation in a fixed cell, 3 runs (18 k-points, 5 steps): from 52 s (50 atoms) to 75 s (49 atoms) on 16 vCPUs (AMD EPYC), summing to 3.3 min.", "Our DFT code, r²SCAN single point, 8 runs (49 atoms): from 40 s (18 k-points) to 4.5 min (180 k-points) on 16 vCPUs (AMD EPYC), summing to 14 min.", "Our DFT code, r²SCAN single point, 2 runs (10 atoms): 14 s (90 k-points) and 1.7 min (900 k-points) on 4 vCPUs (AMD EPYC).", "Together these used 5.0 vCPU-hours.", "Its runs, timed or not, include those on the perfect crystal, but not any shared ones behind its element's energy."]}}